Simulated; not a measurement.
{"formula": "Na2Ni7O14", "space_group": "P-1", "property": "Bader charges", "method": {"name": "r²SCAN+U (U = 2.4 eV on Ni), with Bader's analysis of the density", "program": "our DFT code", "known_error": "In our tests on over 100 crystals, our DFT code's and VASP's mean charges of an element differed by 0.01 e in the median, and by about 0.3 e at most, in perchlorates, where our DFT code's match a calculation with all the electrons."}, "notes": ["Sites are numbered by element in the order of the structure's list, and are given only where an element's atoms differ by 0.05 e or more.", "A Bader charge is not an oxidation state: in a salt it's usually smaller, and in an alloy it also counts how the atoms share the space.", "Our own script averages the atoms' charges, and gives any maximum of the density on a bond between two like atoms of a non-metal or metalloid to those atoms.", "The remaining notes are on the crystal's structure and ground state.", "In our tests on oxides, the gap in r²SCAN with a U missed measured ones by 0.5 eV on average, and was about as often too wide as too narrow.", "r²SCAN+U can choose the wrong magnetic order, or give one to a crystal that really has none."], "structure": {"cell": {"a": 4.808, "b": 6.503, "c": 9.019, "alpha": 100.64, "beta": 94.47, "gamma": 103.57}, "sites": [["Na", "2i", 0.13, 0.7735, 0.2852], ["Ni", "1a", 0, 0, 0], ["Ni", "2i", 0.1314, 0.2748, 0.2857], ["Ni", "2i", 0.2913, 0.5765, 0.5717], ["Ni", "2i", 0.4364, 0.8618, 0.8577], ["O", "2i", 0.0032, 0.7096, 0.5273], ["O", "2i", 0.1355, 0.9865, 0.8112], ["O", "2i", 0.1696, 0.6035, 0.7657], ["O", "2i", 0.2643, 0.2587, 0.0945], ["O", "2i", 0.2984, 0.8779, 0.0488], ["O", "2i", 0.395, 0.5356, 0.3728], ["O", "2i", 0.4149, 0.137, 0.3238]], "relaxed_in": "r²SCAN+U (U = 2.4 eV on Ni)", "starting_structure": "a calculated one from the Materials Project"}, "values": {"mean_charges_e": {"Na": 0.91, "Ni": 1.51, "O": -0.89}, "charges_of_unlike_sites_e": {"Ni1": 1.53, "Ni2": 1.53, "Ni3": 1.45, "Ni4": 1.54, "O1": -0.94, "O2": -0.87, "O3": -0.9, "O4": -0.8, "O5": -0.86, "O6": -0.93, "O7": -0.9}, "mean_basin_volumes_Å3": {"Na": 9.4, "Ni": 6.9, "O": 13.4}}, "ground_state": {"method": "r²SCAN+U", "program": "our DFT code", "energy_above_hull_meV_per_atom": 47, "magnetic_order": "antiferromagnetic"}, "notes_on_the_results": {"notes": ["The basins leave out 5% of the cell, where the density is under 0.001 electrons per bohr³."]}, "run_times": {"this_property": ["Our DFT code, r²SCAN+U single point with Bader charges (46 atoms, 80 k-points, spin-polarised): 7.5 min on 16 vCPUs (Intel Xeon)."]}}